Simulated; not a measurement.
{"series": "Core levels after adsorption of the carboxylic acids, RCOOH, on bare monoclinic HfO₂(-111)", "what_changes": "the group R", "about": "These values are gathered from the members' own records, and the series may have further members that aren't given here. A pair of members is compared in the methods that have both. The methods disagree on it if two put it in opposite orders, each by more than any stated margin, and it's otherwise too close to tell if one is within that margin. Signs are counted likewise. A percentage is null where the mean size is within the margin. Agreement between methods doesn't show that they're right.", "quantities": [{"quantity": "O 1s binding energy from the clean face's vacuum level, in eV", "methods_and_checks": ["Plane-wave PAW DFT in VASP 6.6.1, as the difference of total energies with and without a core hole, corrected on a surface for the hole's periodic images. Each functional takes the same structure, which r²SCAN+rVV10 in our DFT code relaxed, mostly from a learned potential's proposal. Each element's binding energies are tied to one measured line, so the functionals' agreement on their size shows little, and it's their changes between members that test them. The runs have a frozen core, and on our test molecules r²SCAN's 2p shifts of Al, Si, P and S were on average 6 to 7% larger than all-electron PySCF's, by up to 0.6 eV, and some metals' were off by as large a share or more. A small shift whose initial- and final-state parts nearly cancel can be off by a larger one. A member with unlike atoms of an element gives the sort that its note names. Unless the quantity names an element, that atom can be of another element from one member to the next, as the one that binds comes first. Outside metals each face has its own zero, its vacuum level, so a change of binding energy between faces includes that of their potentials, and spectra wouldn't show it as it stands. Members can differ in their site and coverage, and their own records have the known errors."], "members": [{"member": "HCOOH", "note": "1s of O in HCOOH, bonded to C, and to Hf of the surface; its sort is unchecked against measurements", "r²SCAN": 536.36, "HSE06": 536.32, "PBEsol": 536.47}, {"member": "AcOH", "note": "1s of O in AcOH, bonded to C, and to Hf of the surface; its sort is unchecked against measurements", "r²SCAN": 536.27, "HSE06": 536.22, "PBEsol": 536.37}, {"member": "EtCOOH", "note": "1s of O in EtCOOH, bonded to C, and to Hf of the surface; its sort is unchecked against measurements", "r²SCAN": 536.42, "HSE06": 536.37, "PBEsol": 536.52}, {"member": "CF3COOH", "note": "1s of O in CF3COOH, bonded to C, and to Hf of the surface; its sort is unchecked against measurements", "r²SCAN": 536.72, "HSE06": 536.69, "PBEsol": 536.8}], "agreement": {"margin": 0.1, "all methods": {"on_each_member's_sign": {"agree": 4, "disagree": 0}, "on_each_pair's_order": {"agree": 4, "disagree": 0, "too_close_to_tell": 2}}, "HSE06 against r²SCAN": {"on_each_member's_sign": {"agree": 4, "disagree": 0}, "on_each_pair's_order": {"agree": 4, "disagree": 0, "too_close_to_tell": 2}, "mean_difference": -0.0425, "mean_absolute_difference_as_percent_of_the_mean_size": 0.0, "mean_absolute_difference_in_changes_between_members_as_percent_of_their_mean_size": 5.0}, "PBEsol against r²SCAN": {"on_each_member's_sign": {"agree": 4, "disagree": 0}, "on_each_pair's_order": {"agree": 4, "disagree": 0, "too_close_to_tell": 2}, "mean_difference": 0.0975, "mean_absolute_difference_as_percent_of_the_mean_size": 0.0, "mean_absolute_difference_in_changes_between_members_as_percent_of_their_mean_size": 6.4}}}, {"quantity": "shift of the named atom's line from the free molecule's, in eV", "methods_and_checks": ["Plane-wave PAW DFT in VASP 6.6.1, as the difference of total energies with and without a core hole, corrected on a surface for the hole's periodic images. Each functional takes the same structure, which r²SCAN+rVV10 in our DFT code relaxed, mostly from a learned potential's proposal. Each element's binding energies are tied to one measured line, so the functionals' agreement on their size shows little, and it's their changes between members that test them. The runs have a frozen core, and on our test molecules r²SCAN's 2p shifts of Al, Si, P and S were on average 6 to 7% larger than all-electron PySCF's, by up to 0.6 eV, and some metals' were off by as large a share or more. A small shift whose initial- and final-state parts nearly cancel can be off by a larger one. A member with unlike atoms of an element gives the sort that its note names. Unless the quantity names an element, that atom can be of another element from one member to the next, as the one that binds comes first. Outside metals each face has its own zero, its vacuum level, so a change of binding energy between faces includes that of their potentials, and spectra wouldn't show it as it stands. Members can differ in their site and coverage, and their own records have the known errors."], "members": [{"member": "HCOOH", "note": "1s of O in HCOOH, bonded to C, and to Hf of the surface; counted from free HCOOH's O bonded to C; its sort is unchecked against measurements", "r²SCAN": -2.52, "HSE06": -2.55, "PBEsol": -2.5}, {"member": "AcOH", "note": "1s of O in AcOH, bonded to C, and to Hf of the surface; counted from free AcOH's O bonded to C; its sort is unchecked against measurements", "HSE06": -1.98, "PBEsol": -1.89}, {"member": "EtCOOH", "note": "1s of O in EtCOOH, bonded to C, and to Hf of the surface; counted from free EtCOOH's O bonded to C; its sort is unchecked against measurements", "HSE06": -1.69, "PBEsol": -1.6}, {"member": "CF3COOH", "note": "1s of O in CF3COOH, bonded to C, and to Hf of the surface; counted from free CF3COOH's O bonded to C; its sort is unchecked against measurements", "r²SCAN": -2.74, "HSE06": -2.81, "PBEsol": -2.68}]}, {"quantity": "C 1s binding energy from the clean face's vacuum level, in eV", "methods_and_checks": ["Plane-wave PAW DFT in VASP 6.6.1, as the difference of total energies with and without a core hole, corrected on a surface for the hole's periodic images. Each functional takes the same structure, which r²SCAN+rVV10 in our DFT code relaxed, mostly from a learned potential's proposal. Each element's binding energies are tied to one measured line, so the functionals' agreement on their size shows little, and it's their changes between members that test them. The runs have a frozen core, and on our test molecules r²SCAN's 2p shifts of Al, Si, P and S were on average 6 to 7% larger than all-electron PySCF's, by up to 0.6 eV, and some metals' were off by as large a share or more. A small shift whose initial- and final-state parts nearly cancel can be off by a larger one. A member with unlike atoms of an element gives the sort that its note names. Unless the quantity names an element, that atom can be of another element from one member to the next, as the one that binds comes first. Outside metals each face has its own zero, its vacuum level, so a change of binding energy between faces includes that of their potentials, and spectra wouldn't show it as it stands. Members can differ in their site and coverage, and their own records have the known errors."], "members": [{"member": "HCOOH", "note": "1s of C in HCOOH, bonded to H and 2 O, and to O of the surface; its sort is unchecked against measurements", "r²SCAN": 294.35, "HSE06": 294.54, "PBEsol": 294.22}, {"member": "AcOH", "note": "1s of C in AcOH, bonded to 2 O and C, and to O of the surface; its sort is unchecked against measurements", "r²SCAN": 294.36, "HSE06": 294.58, "PBEsol": 294.29}, {"member": "EtCOOH", "note": "1s of C in EtCOOH, bonded to 2 O and C, and to O of the surface; its sort is unchecked against measurements", "r²SCAN": 294.27, "HSE06": 294.46, "PBEsol": 294.21}, {"member": "CF3COOH", "note": "1s of C in CF3COOH, bonded to 2 O and C, and to O of the surface; its sort is unchecked against measurements", "r²SCAN": 294.81, "HSE06": 295.03, "PBEsol": 294.69}], "agreement": {"margin": 0.1, "all methods": {"on_each_member's_sign": {"agree": 4, "disagree": 0}, "on_each_pair's_order": {"agree": 3, "disagree": 0, "too_close_to_tell": 3}}, "HSE06 against r²SCAN": {"on_each_member's_sign": {"agree": 4, "disagree": 0}, "on_each_pair's_order": {"agree": 3, "disagree": 0, "too_close_to_tell": 3}, "mean_difference": 0.205, "mean_absolute_difference_as_percent_of_the_mean_size": 0.1, "mean_absolute_difference_in_changes_between_members_as_percent_of_their_mean_size": 7.4}, "PBEsol against r²SCAN": {"on_each_member's_sign": {"agree": 4, "disagree": 0}, "on_each_pair's_order": {"agree": 3, "disagree": 0, "too_close_to_tell": 3}, "mean_difference": -0.095, "mean_absolute_difference_as_percent_of_the_mean_size": 0.0, "mean_absolute_difference_in_changes_between_members_as_percent_of_their_mean_size": 16.0}}}, {"quantity": "shift from the substrate's own line, of a surface atom that the species has changed, in eV", "methods_and_checks": ["Plane-wave PAW DFT in VASP 6.6.1, as the difference of total energies with and without a core hole, corrected on a surface for the hole's periodic images. Each functional takes the same structure, which r²SCAN+rVV10 in our DFT code relaxed, mostly from a learned potential's proposal. Each element's binding energies are tied to one measured line, so the functionals' agreement on their size shows little, and it's their changes between members that test them. The runs have a frozen core, and on our test molecules r²SCAN's 2p shifts of Al, Si, P and S were on average 6 to 7% larger than all-electron PySCF's, by up to 0.6 eV, and some metals' were off by as large a share or more. A small shift whose initial- and final-state parts nearly cancel can be off by a larger one. A member with unlike atoms of an element gives the sort that its note names. Unless the quantity names an element, that atom can be of another element from one member to the next, as the one that binds comes first. Outside metals each face has its own zero, its vacuum level, so a change of binding energy between faces includes that of their potentials, and spectra wouldn't show it as it stands. Members can differ in their site and coverage, and their own records have the known errors."], "members": [{"member": "HCOOH", "note": "4f7/2 of surface Hf bonded to 6 O, and to O of the species; its sort is unchecked against measurements", "r²SCAN": 0.05, "HSE06": 0.07, "PBEsol": 0.05}, {"member": "AcOH", "note": "4f7/2 of surface Hf bonded to 6 O, and to O of the species; its sort is unchecked against measurements", "r²SCAN": 0.04, "HSE06": 0.05, "PBEsol": 0.03}, {"member": "EtCOOH", "note": "4f7/2 of surface Hf bonded to 5 O, and to O of the species; its sort is unchecked against measurements", "r²SCAN": -0.1, "HSE06": -0.08, "PBEsol": -0.09}, {"member": "CF3COOH", "note": "4f7/2 of surface Hf bonded to 5 O, and to O of the species; its sort is unchecked against measurements", "r²SCAN": -0.04, "HSE06": -0.02, "PBEsol": -0.03}], "agreement": {"margin": 0.1, "all methods": {"on_each_member's_sign": {"agree": 0, "disagree": 0, "too_close_to_tell": 4}, "on_each_pair's_order": {"agree": 2, "disagree": 0, "too_close_to_tell": 4}}, "HSE06 against r²SCAN": {"on_each_member's_sign": {"agree": 0, "disagree": 0, "too_close_to_tell": 4}, "on_each_pair's_order": {"agree": 2, "disagree": 0, "too_close_to_tell": 4}, "mean_difference": 0.0175, "mean_absolute_difference_as_percent_of_the_mean_size": null, "mean_absolute_difference_in_changes_between_members_as_percent_of_their_mean_size": null}, "PBEsol against r²SCAN": {"on_each_member's_sign": {"agree": 0, "disagree": 0, "too_close_to_tell": 4}, "on_each_pair's_order": {"agree": 2, "disagree": 0, "too_close_to_tell": 4}, "mean_difference": 0.0025, "mean_absolute_difference_as_percent_of_the_mean_size": null, "mean_absolute_difference_in_changes_between_members_as_percent_of_their_mean_size": null}}}]}